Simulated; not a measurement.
{"formula": "NH4CuPO4·H2O", "space_group": "P2_1/c", "property": "band gap", "method": {"name": "HSE06, without phonons or spin–orbit coupling", "program": "dft", "known_error": "In our tests on nine magnetic oxides of copper, HSE06's gap was always wider than the measured one, by 1.4 eV on average."}, "notes": ["The least direct gap is taken within one spin.", "Excitations within a partly filled d shell can absorb light far below this gap.", "Coordinates of k are in the reciprocal axes of the conventional cell.", "The remaining notes are on the crystal's structure and ground state.", "r²SCAN+rVV10 can choose the wrong magnetic order, or give one to a crystal that really has none."], "caution": "The crystal's structure or ground state is in some doubt; see the notes after the results.", "values": {"band_gap_eV": 4.25, "gap_type": "between opposite spins", "valence_top_at": "zone-boundary point k = (0.5, 0, −0.5)", "conduction_bottom_at": "zone-boundary point k = (0.5, 0.5, −0.5)", "least_direct_gap_eV": 4.34, "least_direct_gap_at": "zone-boundary point k = (0.5, 0, −0.5)", "sizes_of_the_largest_moments_within_atomic_spheres_μB": {"Cu": 0.77}}, "structure": {"cell": {"a": 8.582, "b": 7.471, "c": 7.341, "beta": 94.84}, "sites": [["N", "4e", 0.0303, 0.2291, 0.0303], ["H", "4e", 0.0305, 0.6788, 0.8962], ["H", "4e", 0.0428, 0.6755, 0.5754], ["H", "4e", 0.0715, 0.1263, 0.1174], ["H", "4e", 0.1257, 0.2121, 0.4793], ["H", "4e", 0.2931, 0.0648, 0.6821], ["H", "4e", 0.2912, 0.564, 0.3515], ["Cu", "4e", 0.4609, 0.1902, 0.9305], ["P", "4e", 0.3109, 0.5471, 0.8311], ["O", "4e", 0.1385, 0.551, 0.7578], ["O", "4e", 0.2712, 0.0618, 0.8134], ["O", "4e", 0.3324, 0.1063, 0.4755], ["O", "4e", 0.351, 0.7269, 0.928], ["O", "4e", 0.4184, 0.5053, 0.6789]], "relaxed_in": "r²SCAN+rVV10", "starting_structure": "a calculated one from the Materials Project"}, "ground_state": {"method": "r²SCAN+rVV10", "program": "dft", "energy_above_hull_meV_per_atom": 0, "band_gap_eV": 1.84, "magnetic_order": "ferrimagnetic", "kind_of_order_is_decided_in_this_method": false}, "notes_on_the_results": {"notes": ["The valence top is in the majority spin, and the conduction bottom in the other.", "The remaining notes are on the crystal's structure and ground state.", "The magnetic order is undecided, since the lowest states are too close to rank with confidence."]}, "run_times": {"this_property": ["HSE06 single point with band energies (56 atoms, 3×3×3 k-mesh, bands at 9 k-points, spin-polarised): 2.7 min on 32 vCPUs (AMD EPYC)."]}}